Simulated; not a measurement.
{"formula": "Y6As2P3Se", "space_group": "C2/m", "property": "optical response and colour of a metal", "method": {"name": "r²SCAN", "program": "dft", "known_error": "In our tests on 21 metals, its reflectance near 633 nm missed the measured one by 4 percentage points in the median, but by 19 to 28 in copper, TiN and AuAl₂, and in an earlier test by 38 in VN."}, "notes": ["The spectrum is that of independent particles, without local fields or spin–orbit coupling. The free electrons' damping isn't calculated, but taken as 0.1 eV. The transitions between bands are smeared by 0.1 eV, and their lifetimes, which would smooth peaks and dips, are left out.", "A reflectance is a flat surface's at normal incidence, and the colour is that of its mirror reflection in daylight. They and ε are means over polarisations. The film is free-standing and has that mean ε, and the sunlight is AM1.5G. The sphere is far smaller than the wavelength, and a value for a range is a mean over photon energy.", "The lowest plasmon is taken as the first energy at which ε₁ rises through zero with an ε₂ under 2, or under 5 if that zero is sharp. The strongest peak of energy loss can lie far higher."], "values": {"unscreened_plasma_energy_of_free_electrons_eV": 3.37, "least_unscreened_plasma_energy_over_polarisations_eV": 3.28, "polarisation_of_plasmon_and_onset": "none, as they are those of the mean ε", "lowest_plasmon_eV": 1.0, "interband_onset_eV": null, "width_of_clear_window_above_plasmon_eV": 0.43, "reflectance_percent": {"450 nm": 34, "550 nm": 33, "633 nm": 33, "650 nm": 33}, "permittivity_at_633_nm": {"ε1": 9.7, "ε2": 7.3}, "interband_ε2": {"0.5 eV": 1.0, "0.75 eV": 0.31, "1 eV": 0.26, "1.25 eV": 0.28, "1.5 eV": 1.8, "2 eV": 7.3, "3 eV": 8.8, "5 eV": 8.8}, "colour_CIELAB": {"L*": 64, "a*": 0, "b*": -1, "C*": 1}, "sunlight_absorbed_by_an_opaque_piece_percent": 65, "daylight_through_a_10_nm_film_percent": 44, "width_of_hyperbolic_range_eV": 0.0, "absorption_of_a_small_sphere_in_water_um2_per_um3": {"400 to 700 nm": 10, "700 to 1350 nm": 4.8}, "mean_interband_ε2_from_800_to_2500_nm": 0.55}, "structure": {"cell": {"a": 17.704, "b": 4.055, "c": 8.127, "beta": 103.37}, "sites": [["Y", "4i", 0.1658, 0, 0.0865], ["Y", "4i", 0.1708, 0, 0.5814], ["Y", "4i", 0.4986, 0, 0.7614], ["As", "4i", 0.3343, 0, 0.1686], ["P", "2a", 0, 0, 0], ["P", "4i", 0.3347, 0, 0.6662], ["Se", "2c", 0, 0, 0.5]], "relaxed_in": "r²SCAN", "starting_structure": "a calculated one from the Alexandria database"}, "ground_state": {"method": "r²SCAN", "program": "dft", "energy_above_hull_meV_per_atom": 4, "magnetic_order": "none"}, "notes_on_the_results": {"notes": ["The free electrons' plasma energy is 3.37 eV (3.5 along b, 3.4 nearly perpendicular to the ab plane and 3.3 at 10° from a). With the transitions between bands, the lowest plasmon lies at 1.00 eV, where the mean ε₁ rises through zero and ε₂, with the free electrons' part, is 1.4.", "Up to 8 eV, the mean ε₂ of the transitions between bands has a local peak of 9.3 at 4.5 eV. It is already over 1 at 0.3 eV, the lowest energy that is looked at, so no onset is given. But it falls under 1 higher up. Counting only energies below 5 eV, it stays there longest from 0.51 eV, and that stretch ends at 1.43 eV. It stays under 1 from the plasmon up to 1.43 eV, which is a clear window of 0.43 eV.", "Between 0.5 and 5 eV, a small sphere of it in water absorbs with its most prominent peak at 0.89 eV, where its cross-section for each volume is 49 μm² per μm³ and ε is −3.6 + 1.9i for the polarisation that absorbs most. The sphere's plasmon needs ε₁ near −3.5 and a small ε₂."]}, "run_times": {"this_property": ["r²SCAN single point with independent-particle optics (12 atoms, 240 k-points, 120-point k-mesh for the optics, 175 bands, k·p interpolation between the k-points): 59 s on 16 vCPUs (AMD EPYC)."]}}